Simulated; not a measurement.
{"formula": "EuBi2O4Br", "space_group": "P4/mmm", "property": "magnetic ground state among collinear orders", "method": {"name": "r²SCAN", "program": "dft", "known_error": "On compounds whose moments are Eu's in our tests, it told rightly whether a magnet has a net moment or is an antiferromagnet in 40 of 65, gave a net moment to 25 of the 51 antiferromagnets, and gave moments to all 6 that have no magnetic order. Its competing phases and elements may have used one too. Put on one zero, their energies agreed within 0.13 meV per atom in nine of ten, but about one magnetic run in fifty ended in another state."}, "notes": ["The moments are spins alone, and a site's is that within a sphere whose radius is about 0.4 of its atom's shortest bond.", "The values with spin–orbit coupling rest on a further run, with no atom moved and the spins started along c. All the others leave it out.", "r²SCAN puts Eu's filled 4f levels too high, which narrows the gap of a compound of divalent Eu or closes it, and its volume can be 5% too small. It also binds trivalent Eu too weakly, by about 0.6 eV for each Eu atom beyond its usual error, in our test against measurement.", "The ground state's two gaps alone don't show whether spin–orbit coupling has inverted the bands.", "Beside the open 4f shell of trivalent Ce, Eu or Yb, the gap in r²SCAN usually opens at the 4f levels, and was 4 to 8 times too narrow in our tests on five oxides."], "caution": "Some of these results are doubtful; see the notes after them.", "values": {"magnetic_order": "antiferromagnetic", "kind_of_order_is_decided_in_this_method": true, "net_moment_μB_per_formula_unit": 0.0, "site_moments_μB": {"Eu": [6.0, -6.0], "O": [0.03, -0.03, 0.0]}, "with_spin_orbit": {"sizes_of_spin_moments_μB": {"Eu": 5.97}}, "without_it_on_the_same_k_points": {"sizes_of_spin_moments_μB": {"Eu": 6.0}}, "list_of_orders": [{"order": "the ground state's order (spins opposed in half of the Eu–Eu pairs at 3.91 Å and all at 9.30 Å)", "energy_meV_per_magnetic_atom": -3.2}, {"order": "spins opposed in half of the Eu–Eu pairs at 3.91 Å and none at 9.30 Å", "energy_meV_per_magnetic_atom": -3.2}, {"order": "spins opposed in all of the Eu–Eu pairs at 3.91 Å and all at 9.30 Å", "energy_meV_per_magnetic_atom": -3.1}, {"order": "spins opposed in all of the Eu–Eu pairs at 3.91 Å and none at 9.30 Å", "energy_meV_per_magnetic_atom": -3.1}, {"order": "parallel spins", "energy_meV_per_magnetic_atom": 0}]}, "structure": {"cell": {"a": 3.911, "c": 9.298}, "sites": [["Eu", "1a", 0, 0, 0], ["Bi", "2h", 0.5, 0.5, 0.2702], ["O", "4i", 0, 0.5, 0.1534], ["Br", "1b", 0, 0, 0.5]], "relaxed_in": "r²SCAN", "starting_structure": "a measured one from the Crystallography Open Database"}, "ground_state": {"method": "r²SCAN", "program": "dft", "energy_above_hull_meV_per_atom": 0}, "notes_on_the_results": {"notes": ["By their coarse meshes of k-points, the list's energies can be several meV off.", "Its Eu has a moment of about 6 μB, which marks it as trivalent, or nearly so. The real trivalent ion has no moment in its ground state, since its orbital moment, which is left out here, cancels its spin. r²SCAN also puts its one empty majority-spin 4f level at or just above the Fermi level, which closes any real gap or makes it far too narrow.", "Spins are opposed in half of the Eu–Eu pairs at 3.91 Å and in all at 5.53 Å. The spins form alternating (101) layers, 3.6 Å apart.", "This is the lowest state found from six collinear starts. The list's distances and energies, per Eu, are from rougher runs with fewer k-points, on the structure relaxed from parallel spins. With the full k-points, and relaxed only where that promised a gain, this state lies 3.2 meV per Eu below parallel spins. Relaxing this order promised next to no gain, so its structure is the one to which the parallel start relaxed. The list leaves out further states, from 0.0 up."]}}